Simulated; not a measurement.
{"formula": "YCuAg2", "space_group": "Cmcm", "property": "plasma frequency and Fermi velocity", "method": {"name": "r²SCAN", "program": "The DFT code and BoltzTraP2 26.3.1", "known_error": "In our tests on 28 metals, its plasma frequencies missed the measured ones by 13% in the median and were mostly too high, most of all in the magnets Fe and FeSn, at 1.7 and 2.6 times the measured."}, "notes": ["BoltzTraP2 interpolated the bands from 4487 irreducible k-points. The sums over the Fermi surface are at 300 K, without spin–orbit coupling. The plasma frequency is Drude's, unscreened. All electrons are taken to have one mean free path λ, which isn't calculated. Correlations that make electrons heavier are left out."], "structure": {"cell": {"a": 4.07, "b": 9.775, "c": 7.593}, "sites": [["Y", "4c", 0, 0.062, 0.25], ["Cu", "4c", 0, 0.771, 0.25], ["Ag", "8f", 0, 0.3585, 0.0564]], "relaxed_in": "r²SCAN", "starting_structure": "a calculated one from the Alexandria database"}, "values": {"plasma_frequency_eV": 4.79, "rms_fermi_velocity_1e5_m_per_s": 5.93, "resistivity_times_mean_free_path_1e-16_ohm_m2": 13.6, "lowest_plasma_frequency_eV": 3.29, "highest_plasma_frequency_eV": 5.73, "resistivity_times_mean_free_path_along_best_axis_1e-16_ohm_m2": 10.5, "resistivity_times_mean_free_path_along_worst_axis_1e-16_ohm_m2": 24.7}, "ground_state": {"method": "r²SCAN", "program": "dft", "energy_above_hull_meV_per_atom": 31, "magnetic_order": "none"}, "notes_on_the_results": {"notes": ["The plasma frequency is 5.73 eV along c, 5.01 along a and 3.29 along b, with a root mean square of 4.79. On their own k-mesh, these sums have 0.47 states per eV and atom at the Fermi level.", "The resistivity times λ is 10.5 × 10⁻¹⁶ Ω m² along c, 11.7 along a and 24.7 along b, with a harmonic mean of 13.6."]}, "run_times": {"this_property": ["r²SCAN single point with band energies (8 atoms, 288 k-points, bands at 90 k-points): 19 s on 4 vCPUs (AMD EPYC).", "r²SCAN single point with band energies, 12 runs (8 atoms, 288 k-points): from 13 s (bands at 248 k-points) to 21 s (bands at 1,122 k-points) on 16 vCPUs (AMD EPYC), summing to 3.4 min.", "BoltzTraP2, band interpolation and Boltzmann transport, 4 runs (8 atoms, 5 bands): from 7 s (594 irreducible k-points) to 19 s (1,615 irreducible k-points) on 4 vCPUs (AMD EPYC), summing to 46 s.", "BoltzTraP2, band interpolation and Boltzmann transport (8 atoms, 5 bands, 4,487 irreducible k-points): 56 s on 32 vCPUs (AMD EPYC).", "Together these used 88 vCPU-minutes."]}}